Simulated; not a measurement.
{"formula": "ScCoIr", "space_group": "Imma", "property": "magnetocrystalline anisotropy and orbital moments", "method": {"name": "r²SCAN with spin–orbit coupling, in the projected form, by second variation, summed by tetrahedra, without the spins' canting", "program": "dft", "known_error": "On 20 ferromagnetic metals in our tests, given their measured structures and orders, it had the measured easy direction for 16 and the anisotropy constant within a factor of two for 10, but another order can reverse its sign. r²SCAN has no unique form for spins that can tilt. On 60 random magnets with small cells, in the DFT code but with smearing, older PAW data and coarser k-meshes, the spin–orbit part in its multicollinear form, which we trust less, differed from the projected form's by a median of 21%, and had the other sign for 6."}, "notes": ["The anisotropy field is 2K/M, the magnetic hardness is √(K/μ₀M²), and the bound on the energy product is for a coercivity as large as that field.", "With so heavy an element, second variation can be a third off a self-consistent result.", "The anisotropy is for 0 K, and includes the dipolar energy. We haven't tested the orbital moments against measurements.", "The remaining notes are on the crystal's structure and ground state.", "r²SCAN puts the magnetic metals Cr, Fe and Co too low in energy beside many of their compounds, so one that has been made can seem unstable, most of all where that element is among its competing phases.", "r²SCAN can give a metal moments that are too large, or that the real one lacks, and can choose the wrong order."], "values": {"anisotropy_constant_MJ_per_m3": 1.28, "anisotropy_energy_meV_per_magnetic_atom": 0.36, "easy_axis": "c", "hard_axis": "b", "direction_is_clear_of_the_k_point_error": true, "anisotropy_field_T": 7.2, "magnetic_hardness_parameter": 2.83, "bound_on_the_energy_product_kJ_per_m3": 40, "spin_magnetisation_T": 0.45, "orbital_moments_μB": {"spins along c": {"Sc": -0.03, "Co": 0.091, "Ir": 0.044}, "spins along a": {"Sc": -0.014, "Co": 0.113, "Ir": 0.052}}}, "structure": {"cell": {"a": 4.819, "b": 5.419, "c": 6.997}, "sites": [["Sc", "4e", 0, 0.25, 0.6192], ["Co", "4c", 0.25, 0.25, 0.25], ["Ir", "4a", 0, 0, 0]], "relaxed_in": "r²SCAN", "starting_structure": "a calculated one from the Alexandria database"}, "ground_state": {"method": "r²SCAN", "program": "dft", "energy_above_hull_meV_per_atom": 95, "magnetic_order": "ferromagnetic"}, "notes_on_the_results": {"notes": ["Spin–orbit coupling is added to the collinear state by second variation. In r²SCAN the spin moments within atomic spheres are Sc −0.15, Co 1.81, Ir 0.29 μB.", "The easiest direction is c. Spins along a cost 0.364 meV per magnetic atom more, and along b, the hardest, 0.848. The barrier between the first two is K = 1.28 MJ/m³, to within about 0.08 from the k-points and how they are summed.", "In meV per magnetic atom, the energy along a less that along c is made of +0.343 from spin–orbit coupling in second variation with smearing, +0.048 from removing the smearing and −0.028 from the dipolar fields between the atoms (without a sample's shape). Half the change in each element's spin–orbit energy is Sc −0.018, Co −0.039, Ir +0.293. That splits what two elements cause together equally between them, and would add up to the first part if second order were exact.", "Orbital moments are means over a site's atoms, projected on orthogonalised (Löwdin) atomic orbitals, in second variation, and positive where parallel to the atom's spin.", "The dipolar part is summed over the spin density of the run without spin–orbit coupling. It leaves out each atom's field on itself, taking an atom to be all the points that lie nearest to it. With touching spheres as the atoms, it would be −0.027 meV per magnetic atom, in place of −0.028.", "In its projected form, r²SCAN sees the spin density only along the direction that is being tested, so a tilt of the spins away from that direction has no exchange field. Symmetry lets the spins cant when they lie along some of these directions. The projected form leaves out the energy of that canting, which can exceed the whole anisotropy, and reverse its sign.", "By the DFT code's own check, second variation's spin–orbit part may be off even in sign, through terms of higher order in the coupling or too coarse a k-mesh.", "The finest k-mesh has 13,824 points. The directions' energies are summed on it by tetrahedra, which have no smearing but converge more slowly with the k-mesh. The density, the spin and orbital moments and the elements' shares have a Gaussian smearing of 0.1 eV. The PAW data and the cutoff, of 627 eV, are the defaults of the DFT code."]}, "run_times": {"this_property": ["r²SCAN single point (6 atoms, 8×8×8 k-mesh, spin-polarised): 1.7 min on 4 vCPUs (Intel Xeon).", "NumPy and SciPy, dipolar sum over the spin density: 9 s on 4 vCPUs (Intel Xeon).", "r²SCAN single point with force-theorem magnetic anisotropy, continued from the converged state, 2 runs (6 atoms, 8×8×8 k-mesh, spin-polarised): 5.0 min (16×16×16 k-mesh for the non-self-consistent bands) and 8.7 min (24×24×24 k-mesh for the non-self-consistent bands) on 4 vCPUs (Intel Xeon).", "Together these used 63 vCPU-minutes."]}}